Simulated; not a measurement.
{"molecule": "MnO(OH)", "what": "The cross section and rate for the ionisation of hydroxooxomanganese by electrons, with its polarisability, in the gas", "formula": "HMnO2", "ligands": {"OH": "hydroxo"}, "about": "Each species is calculated as one molecule in vacuum, in its lowest form found. Molecules are chosen to fill series, and some have never been made.", "series": ["The ions of MO(OH), in the gas", "The ions of Mn(O)X, in the gas", "The ions of MnO(OH)ₙ, in the gas"], "method": {"structure": "The lowest form found of the neutral, a quintet, from starts that the learned potential OrbMol-v2 proposed. It was relaxed in ωB97X-D3(BJ), in PySCF.", "cross_section": "The binary-encounter-Bethe (BEB) model of Kim and Rudd (Phys. Rev. A 50, 3954), a formula with no fitted constant, on the binding and kinetic energies of Hartree–Fock orbitals from PySCF 2.15.1. Those are in def2-TZVP. The level with the largest share (61%) of the orbital that ωB97X-D3(BJ)'s ion lacks is moved to ωB97M-V's vertical ionisation energy, as is any that lies above that, and the others keep Hartree–Fock's energies, which are often too deep. The rates depend strongly on those levels, so they're rougher than the peak. It's the total over all the ions that a collision gives, but leaves out excitation followed by autoionisation. Orbitals of like energies are listed together. Atoms beyond Ne have that basis uncontracted, and SBKJC core potentials, after Huo and Kim (Chem. Phys. Lett. 319, 576). Ionisation from those cores is left out.", "on_G₀W₀'s_levels": "The same sum, on ωB97X-D3(BJ)'s orbitals in that basis, with their binding energies from PySCF's G₀W₀ (density-fitted, by analytic continuation), and with no level moved. Each estimates a band of the photoelectron spectrum, without spin–orbit coupling, though beyond about 20 eV a real band often breaks up into satellites. Levels that DFT puts deeper than 40 eV only keep DFT's energies, and are marked so. A level's make-up is Löwdin's, in the free atoms' orbitals. Each spin has levels of its own, which only roughly stand for the ion's multiplets.", "dipole_and_polarisability": "ωB97M-V without its VV10 term, in PySCF, with all electrons in x2c-TZVPPall and diffuse functions. The polarisability is the electronic part alone, from the dipole in small static fields."}, "checks_against_measurements": ["On 1 measured peak cross section of a transition metal's compound, BEB on Hartree–Fock's levels is off by 0.30 Å² (2.0%), but that is too few to judge. BEB on G₀W₀'s levels is off by 9.7%.", "The rates, and the cross sections away from the peak, aren't checked.", "On 23 measured first photoelectron bands of transition metals' compounds (mostly closed shells), G₀W₀ is off by a mean of 0.25 eV (2.6%) and at most 0.7 eV, which passes the limit of 5% that was set beforehand. Their deeper levels aren't checked.", "On 16 measured polarisabilities (of hydrides, halides, three metallocenes and OsO4), ωB97M-V is off by a mean of 0.31 Å³ (3.6%), which passes the limit of 6% that was set beforehand, as do its trends. It had no case like this one, so this counts as unchecked."], "doubts": ["Some of these results are doubtful; see the notes after them."], "vertical_ionisation_energy_eV": {"ωB97M-V": 9.99, "PBE0-D3(BJ)": 9.76, "r²SCAN-D4": 9.48, "B2GP-PLYP-D3(BJ)": 10.15, "CCSD(T)": 9.96}, "Hartree–Fock_orbitals_[binding_eV,kinetic_eV,electrons]": [[11.6, 80.6, 1, "moved to the ionisation energy"], [11.8, 75.3, 1], [12.2, 69.5, 1], [12.6, 58.0, 2], [12.8, 59.3, 1], [13.7, 60.4, 1], [14.8, 66.7, 1], [15.1, 95.5, 1], [16.3, 64.1, 1], [17.5, 54.3, 1], [17.5, 169.0, 3], [17.9, 136.4, 1], [18.8, 107.9, 1], [30.6, 78.4, 1], [34.2, 74.3, 2], [35.1, 82.1, 1], [61.1, 91.8, 3], [75.2, 94.6, 3], [100.0, 50.3, 1], [111.8, 51.3, 1], [558.5, 794.5, 4]], "BEB_cross_section_Å²": {"10 eV": 0.000389, "12 eV": 0.0758, "15 eV": 0.545, "20 eV": 1.68, "30 eV": 3.51, "50 eV": 5.31, "70 eV": 5.98, "100 eV": 6.22, "200 eV": 5.56, "500 eV": 3.63, "1000 eV": 2.31}, "its_peak": {"eV": 102, "Å²": 6.22}, "BEB_rate_coefficient_for_Maxwellian_electrons_m³_per_s": {"kT = 2 eV": {"value": 8e-17, "with_the_methods'_highest_and_lowest_ionisation_energies": [7.7e-17, 9.2e-17]}, "kT = 3 eV": {"value": 7.8e-16, "with_the_methods'_highest_and_lowest_ionisation_energies": [7.7e-16, 8.4e-16]}, "kT = 5 eV": {"value": 5.9e-15, "with_the_methods'_highest_and_lowest_ionisation_energies": [5.9e-15, 6.2e-15]}, "kT = 10 eV": {"value": 3.5e-14, "with_the_methods'_highest_and_lowest_ionisation_energies": [3.5e-14, 3.6e-14]}}, "on_G₀W₀'s_levels": {"G₀W₀_levels_[binding_eV,kinetic_eV,electrons,make-up]": [[10.1, 103.7, 1, "74% O 2p, 22% Mn 3d"], [10.5, 83.3, 1, "45% O 2p, 28% Mn 3d"], [10.9, 82.6, 1, "83% O 2p"], [11.6, 61.0, 3, "96% O 2p"], [11.9, 64.0, 1, "90% O 2p"], [12.8, 68.6, 1, "86% O 2p"], [13.1, 107.4, 1, "51% O 2p, 38% Mn 3d"], [13.4, 64.8, 1, "93% O 2p"], [13.5, 174.0, 2, "99% Mn 3d"], [13.6, 132.1, 1, "75% Mn 3d, 24% O 2p"], [14.2, 130.6, 1, "71% Mn 3d, 28% O 2p"], [16.6, 57.5, 1, "73% O 2p"], [17.0, 71.7, 1, "63% O 2p"], [27.3, 81.2, 1, "90% O 2s"], [29.0, 83.7, 1, "93% O 2s"], [30.0, 74.5, 2, "76% O 2s"], [56.6, 92.1, 3, "99% Mn 3p", "DFT's"], [62.7, 94.2, 3, "100% Mn 3p", "DFT's"], [89.5, 50.3, 1, "99% Mn 3s", "DFT's"], [95.1, 51.0, 1, "99% Mn 3s", "DFT's"], [522.6, 793.9, 4, "100% O 1s", "DFT's"]], "BEB_cross_section_Å²": {"12 eV": 0.175, "15 eV": 0.981, "20 eV": 2.47, "30 eV": 4.54, "50 eV": 6.54, "70 eV": 7.25, "100 eV": 7.47, "200 eV": 6.59, "500 eV": 4.27, "1000 eV": 2.71}, "its_peak": {"eV": 98, "Å²": 7.47}, "BEB_rate_coefficient_for_Maxwellian_electrons_m³_per_s": {"kT = 2 eV": 1.4e-16, "kT = 3 eV": 1.3e-15, "kT = 5 eV": 8.7e-15, "kT = 10 eV": 4.6e-14}, "agreement": "Its first level, at 10.05 eV, is 1% above ωB97M-V's vertical ionisation energy. Its peak is 20% above that on Hartree–Fock's levels, and its rate at kT = 3 eV is 60% above theirs."}, "in_ωB97M-V": {"dipole_moment_D": 2.15, "mean_polarisability_Å³": 5.63}, "atoms_in_ωB97X-D3(BJ)_Å": "Mn 0.000 0.000 0.000; O -1.320 1.071 -0.472; O 1.359 -1.064 0.554; H 1.928 -1.729 0.172", "notes_on_the_results": {"doubts": ["In ωB97M-V, MnO(OH) is a mixture of spins (⟨S²⟩ is 6.72, against 6.00 for a pure quintet), and no energy is corrected for that.", "In ωB97M-V, MnO(OH)⁺ at the neutral's structure is a mixture of spins (⟨S²⟩ is 5.00, against 3.75 for a pure quartet), and no energy is corrected for that."]}, "run_times": ["ωB97X-D3(BJ) relaxations of a neutral species, with its vibrations, and its single points in four functionals and with spin–orbit coupling, and its ions at that structure, its Hartree–Fock orbitals and its dipole in small fields, in PySCF (4 atoms): 804 s on 4 vCPUs (AMD EPYC).", "ωB97X-D3(BJ) single points of a neutral and its cation, with the neutral's Hartree–Fock orbitals and G0W0 levels, in PySCF (4 atoms): 60 s on 4 vCPUs (AMD EPYC)."]}